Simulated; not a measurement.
{"formula": "Sc(NO3)2(OH)·3H2O", "space_group": "P-1", "property": "Bader charges", "method": {"name": "r²SCAN+rVV10, with Bader's analysis of the density", "program": "our DFT code", "known_error": "In our tests on over 100 crystals, our DFT code's and VASP's mean charges of an element differed by 0.01 e in the median, and by about 0.3 e at most, in perchlorates, where our DFT code's match a calculation with all the electrons."}, "notes": ["Sites are numbered by element in the order of the structure's list, and are given only where an element's atoms differ by 0.05 e or more.", "A Bader charge is not an oxidation state: in a salt it's usually smaller, and in an alloy it also counts how the atoms share the space.", "Our own script averages the atoms' charges, and gives any maximum of the density on a bond between two like atoms of a non-metal or metalloid to those atoms.", "The remaining notes are on the crystal's structure and ground state.", "In a crystal of molecules, the gap in r²SCAN+rVV10 was typically 35 to 45% narrower than by G₀W₀ in our tests."], "structure": {"cell": {"a": 7.529, "b": 7.319, "c": 8.027, "alpha": 73.95, "beta": 90.89, "gamma": 64.27}, "sites": [["Sc", "2i", 0.1954, 0.3569, 0.1585], ["N", "2i", 0.1607, 0.0686, 0.754], ["N", "2i", 0.4905, 0.3986, 0.3194], ["H", "2i", 0.0066, 0.3118, 0.4555], ["H", "2i", 0.0536, 0.7716, 0.9663], ["H", "2i", 0.1007, 0.4428, 0.6582], ["H", "2i", 0.1671, 0.9703, 0.3135], ["H", "2i", 0.3626, 0.9438, 0.411], ["H", "2i", 0.3724, 0.2047, 0.8952], ["H", "2i", 0.45, 0.8026, 0.9891], ["O", "2i", 0.0138, 0.1235, 0.6424], ["O", "2i", 0.0048, 0.6661, 1.0013], ["O", "2i", 0.0136, 0.4196, 0.3543], ["O", "2i", 0.2028, 0.9185, 0.8924], ["O", "2i", 0.265, 0.0258, 0.3038], ["O", "2i", 0.2647, 0.1659, 0.7242], ["O", "2i", 0.3504, 0.5496, 0.2019], ["O", "2i", 0.3734, 0.5848, 0.6158], ["O", "2i", 0.4047, 0.2528, 0.9886], ["O", "2i", 0.4776, 0.2223, 0.3648]], "relaxed_in": "r²SCAN+rVV10", "starting_structure": "a measured one from the Crystallography Open Database"}, "values": {"mean_charges_e": {"Sc": 2.19, "N": 0.9, "H": 0.65, "O": -0.85}, "charges_of_unlike_sites_e": {"O1": -0.57, "O2": -1.29, "O3": -1.28, "O4": -0.56, "O5": -1.26, "O6": -0.58, "O7": -0.59, "O8": -0.46, "O9": -1.28, "O10": -0.64}, "mean_basin_volumes_Å3": {"Sc": 8.3, "N": 5.7, "H": 1.7, "O": 15.8}}, "ground_state": {"method": "r²SCAN+rVV10", "program": "our DFT code", "energy_above_hull_meV_per_atom": 0, "magnetic_order": "none"}, "notes_on_the_results": {"notes": ["The remaining notes are on the crystal's structure and ground state.", "Its volume ends 6% smaller than in the measured structure from which it began. The calculation leaves out thermal and zero-point expansion."]}, "run_times": {"this_property": ["Our DFT code, r²SCAN+rVV10 single point with Bader charges (40 atoms, 120 k-points): 30 s on 16 vCPUs (Intel Xeon)."]}}